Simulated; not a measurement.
{"material": "amorphous Al₈₄Zr₁₆ oxide", "nominal_atomic_percent": {"Al": 32.56, "O": 61.24, "Zr": 6.2}, "how_its_cells_were_made": "The learned potential PET-MAD-S 1.6 cooled 6 melts of about 98 atoms (starting temperature 2900 to 3500 K) at 65 to 76 K/ps, with its pressure corrected to DFT's, to 45% of their starting temperature, and then to 300 K in a few ps. VASP, in r²SCAN+rVV10 without spin, then relaxed each glass's atoms and volume at 0 K. Springs kept the hot anions from pairing. So fast a quench leaves more disorder than a real glass has, and the composition may really crystallise or unmix.", "cell": "Number 6 of 6. One cell's values scatter about the glass's.", "atoms_in_the_cell": {"Al": 32, "O": 60, "Zr": 6}, "structure": {"method": "A learned potential's quench, last relaxed in r²SCAN+rVV10 by our DFT code.", "cubic_cell_side_angstrom": 10.125, "positions_angstrom": {"Al": [[0.73, 4.05, 1.69], [5.74, 9.67, 1.83], [8.74, 2.71, 9.67], [8.55, 9.44, 0.36], [4.29, 7.58, 10.07], [8.57, 5.64, 0.66], [3.23, 2.79, 8.11], [4.7, 6.8, 4.93], [10.0, 8.02, 6.58], [8.15, 0.8, 3.0], [4.02, 2.03, 2.74], [2.29, 9.84, 5.33], [5.76, 1.79, 9.27], [6.04, 6.93, 1.91], [1.36, 2.5, 4.36], [4.07, 3.84, 5.16], [0.87, 4.01, 8.77], [2.94, 8.44, 2.6], [9.08, 5.99, 3.51], [4.41, 9.83, 7.23], [6.38, 4.85, 8.86], [0.38, 8.76, 3.5], [0.19, 1.96, 6.69], [5.65, 0.8, 4.93], [8.02, 0.11, 7.16], [1.24, 9.84, 8.24], [7.35, 8.48, 4.37], [0.88, 5.1, 5.75], [7.85, 2.93, 7.18], [2.18, 5.97, 3.46], [6.56, 8.15, 8.9], [3.61, 0.5, 0.17]], "O": [[9.5, 5.08, 2.07], [2.13, 9.74, 3.41], [3.81, 9.01, 1.15], [7.8, 4.31, 9.91], [3.13, 2.62, 4.15], [8.71, 7.39, 0.42], [7.07, 6.57, 8.32], [0.92, 8.55, 5.25], [4.87, 5.82, 9.25], [9.89, 0.42, 7.63], [9.8, 0.22, 3.01], [9.04, 1.17, 0.37], [8.46, 1.68, 6.18], [0.76, 2.62, 2.73], [5.32, 3.46, 9.55], [1.41, 7.52, 2.28], [5.99, 8.22, 3.06], [7.35, 2.0, 8.62], [1.43, 5.17, 7.45], [5.61, 2.64, 4.88], [3.44, 7.26, 3.79], [7.11, 5.61, 2.04], [0.17, 5.47, 9.82], [0.15, 9.22, 0.75], [6.06, 7.98, 0.48], [5.15, 5.14, 4.52], [4.85, 8.64, 8.57], [7.97, 5.1, 4.58], [0.37, 3.44, 5.51], [9.4, 3.31, 8.04], [0.56, 5.88, 4.16], [3.97, 3.89, 6.97], [0.55, 8.16, 8.23], [8.35, 8.6, 6.28], [6.35, 7.38, 5.36], [2.68, 7.02, 9.52], [7.78, 2.48, 2.86], [2.6, 5.0, 4.98], [7.75, 9.41, 8.86], [6.15, 0.29, 6.78], [3.97, 6.99, 6.49], [4.94, 3.48, 2.21], [5.39, 0.69, 0.43], [2.72, 4.05, 9.36], [1.56, 2.45, 7.82], [4.17, 1.3, 8.48], [2.27, 4.85, 2.0], [5.07, 0.67, 3.07], [0.39, 3.07, 0.24], [2.98, 1.72, 1.34], [8.85, 7.77, 3.63], [6.89, 4.37, 7.17], [1.97, 0.25, 9.74], [7.24, 0.1, 4.36], [4.13, 10.05, 5.42], [2.58, 9.65, 7.16], [9.6, 6.29, 6.4], [1.22, 1.13, 5.41], [4.4, 6.41, 1.48], [7.5, 9.86, 1.73]], "Zr": [[0.77, 1.05, 1.28], [6.63, 3.9, 3.48], [4.0, 4.55, 0.76], [7.62, 6.18, 6.37], [0.72, 7.38, 0.04], [3.28, 5.82, 7.81]]}}, "density": {"method": "The volume that VASP's r²SCAN+rVV10 gave after the learned potential's quench.", "known_error": "It was 4% from the measured density (root mean square) in 45 oxide glasses and dense films.", "g_per_cm3": 3.79}, "thermal_conductivity": {"method": "Calculated by the harmonic theory of Allen and Feldman, in r²SCAN+rVV10 without spin, by our plane-wave PAW DFT code. That relaxed the cell's atoms again at its volume, to 0.003 eV/Å, and found its force constants by perturbation theory, at 500 eV and Γ. They were interpolated to 4×4×4 wavevectors, with the long-ranged forces of the Born charges. A mode's diffusivity sums its couplings to the others by the heat flux, and we gave that sum's delta function a Gaussian's standard deviation of 1.5 meV, which is four spacings of the lower half of the modes. The modes have Bose–Einstein statistics, and the structure is frozen at every temperature. Anharmonicity, the long free paths of sound waves, any electrons' heat and a film's interfaces are left out.", "known_error": "It usually reads low, and it failed its check on films. For about 55 bulk oxide glasses at room temperature, it gave a median 0.8 of the measured value, and 0.65 to 1.1 for eight in ten. About a quarter of those were measured as diffusivities, which we multiplied by our own heat capacities. For 19 oxide and nitride films the median was 0.8 too, but that range was 0.5 to 1.6, and it predicted the changes between one laboratory's films no better than assuming none. In–Zn and In–Ga–Zn oxides read 0.45 to 0.75, and no oxide of Hf or Zr could be checked. Other temperatures are nearly unchecked, and the cold values can be much lower still, as Si₃N₄'s was at 100 K.", "at_300_k_w_per_m_k": 1.37, "along_x_y_and_z_at_300_k_w_per_m_k": [1.48, 1.31, 1.31], "by_temperature_w_per_m_k": {"100 K": 0.519, "150 K": 0.822, "200 K": 1.06, "250 K": 1.24, "300 K": 1.37, "400 K": 1.54, "500 K": 1.63, "600 K": 1.69}}, "dielectric_response": {"method": "Perturbation theory in r²SCAN+rVV10 by our DFT code, on a shifted 2×2×2 mesh, with the ions' part from the harmonic modes at Γ. One soft mode can dominate that part in a cell.", "known_error": "These weren't themselves checked against measurements. In 356 oxide cells both constants were a median 2% above those of a method in VASP, whose static constant erred by about 25% against measured oxides. That one was 1.6 to 1.8 times too high for five of nine films with much La or Zr, and only 0.4 to 0.6 of the four highest measured constants, those of Nb₂O₅, SrTa₂O₆, LaLuO₃ and a bismuth borate.", "electronic_dielectric_constant": 3.25, "static_dielectric_constant": 12.5, "mean_born_charges_e": {"Al": 2.88, "O": -2.0, "Zr": 4.62}}, "run_times": ["r²SCAN+rVV10 relaxation, perturbation theory with a field and Allen–Feldman sums in our DFT code (98 atoms): 354 s on 16 vCPUs (AMD EPYC)."]}